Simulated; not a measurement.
{"formula": "Hf2Ti3Ga4", "space_group": "P2_1/c", "property": "relaxed structure and formation energy", "method": {"name": "r²SCAN", "program": "dft", "known_error": "On alloys and other crystals with few anions or none in our tests, it missed measured formation enthalpies by 0.05 eV per atom and volumes by 1.5% on average. Its competing phases and elements may have used any of our builds. Put on one zero, their energies agreed within 0.13 meV per atom in nine of ten, but about one magnetic run in fifty ended in another state."}, "notes": ["A learned potential took the relaxation's first steps, and DFT finished it. No distortion of lower symmetry was looked for, except any that an order of spins or orbitals brings, so the crystal may be unstable against one.", "The values with spin–orbit coupling rest on a further run, with no atom moved and the spins started along c. All the others leave it out.", "The hull is built from a list of measured and predicted phases of these elements, in the same method. Most of those were relaxed by a learned potential and then loosely by DFT, which in a few left the potential's cell as it was.", "In our tests the cohesive energies of 22 transition metals missed by 0.4 eV per atom on average, and a compound carries its elements' errors in proportion.", "The states at the Fermi level are averaged over about 0.1 eV.", "A label such as Ti1 counts that element's sites, in the structure's order.", "The formation energy is relative to hcp Hf, ω-Ti (lower in r²SCAN than its usual form) and α-Ga.", "Our list of phases has no other structure of this formula, so none was compared.", "r²SCAN can give a metal moments that are too large, or that the real one lacks, and can choose the wrong order."], "values": {"formation_energy_eV_per_atom": -0.562, "energy_above_hull_meV_per_atom": 0, "cohesive_energy_eV_per_atom": 4.8, "band_gap_eV": 0.0, "states_at_fermi_level_per_eV_per_atom": 0.56, "unenhanced_sommerfeld_coefficient_mJ_per_K2_per_mol_of_atoms": 1.31, "density_g_per_cm3": 8.32, "volume_Å3_per_atom": 17.28, "magnetic_order": "antiferromagnetic", "kind_of_order_is_decided_in_this_method": true, "net_moment_μB_per_formula_unit": 0.0, "formation_energy_with_spin_orbit_eV_per_atom": -0.562, "band_gap_with_spin_orbit_eV": 0.0, "states_at_fermi_level_with_spin_orbit_per_eV_per_atom": 0.56, "dimensions_of_bonding": 3, "is_polar": false, "nearest_neighbours_Å": {"Ga–Ga": 2.5, "Ti–Ga": 2.55, "Hf–Ga": 2.74}, "neighbours": {"Hf": "7 Ga at 2.74 to 2.98 Å, 5 Ti at 3.22 to 3.55 Å and 3 Hf (1 at 3.41 and 2 at 3.58 Å)", "Ti1": "6 Ga (2 at 2.67, 2 at 2.74 and 2 at 2.80 Å), 4 Ti (2 at 2.97 and 2 at 3.06 Å) and 4 Hf (2 at 3.22 and 2 at 3.32 Å)", "Ti2": "6 Ga at 2.55 to 2.71 Å, 2 Ti at 2.97 and 3.06 Å and 3 Hf (1 at 3.26, 1 at 3.40 and 1 at 3.55 Å) [2 more Ti at 3.51 Å]", "Ga1": "1 Ga at 2.50 Å, 5 Ti at 2.57 to 2.74 Å and 3 Hf (1 at 2.76, 1 at 2.84 and 1 at 2.98 Å)", "Ga2": "4 Ti at 2.55 to 2.80 Å, 1 Ga at 2.58 Å and 4 Hf at 2.74 to 2.97 Å"}, "lowest_mixture_of_other_formulas": [{"formula": "HfGa", "space_group": "I4_1/amd", "share_of_atoms": 0.444, "formation_energy_eV_per_atom": -0.604, "structure_is_by_analogy": true}, {"formula": "Ti5Ga3", "space_group": "I4/mcm", "share_of_atoms": 0.444, "formation_energy_eV_per_atom": -0.507, "structure_is_from": "the Materials Project"}, {"formula": "TiGa", "space_group": "P4/mmm", "share_of_atoms": 0.111, "formation_energy_eV_per_atom": -0.527, "structure_is_from": "the Materials Project"}], "energy_above_that_mixture_meV_per_atom": -10}, "structure": {"cell": {"a": 6.991, "b": 6.98, "c": 6.774, "beta": 109.82}, "sites": [["Hf", "4e", 0.3106, 0.1667, 0.4335], ["Ti", "2a", 0, 0, 0], ["Ti", "4e", 0.2488, 0.6843, 0.2555], ["Ga", "4e", 0.0147, 0.1277, 0.6336], ["Ga", "4e", 0.4242, 0.5355, 0.645]], "relaxed_in": "r²SCAN", "before_relaxation": {"source": "a calculated one from the Alexandria database", "space_group": "P2_1/c", "cell": {"a": 7.023, "b": 7.003, "c": 6.824, "beta": 110.08}, "sites": [["Hf", "4e", 0.3105, 0.1659, 0.4341], ["Ti", "2a", 0, 0, 0], ["Ti", "4e", 0.2491, 0.684, 0.2561], ["Ga", "4e", 0.0156, 0.129, 0.6351], ["Ga", "4e", 0.4227, 0.5359, 0.6452]]}}, "notes_on_the_results": {"notes": ["The HfGa in the mixture lies 29 meV per atom below a measured form, which is in space group Pbcm (COD 1522450).", "The relaxed crystal is itself among the listed phases, one from Alexandria."]}, "run_times": {"relaxation_and_ground_state": ["The learned potential PET-MAD, first guess at the structure, which DFT may not use (18 atoms): 11 s on 4 vCPUs (AMD EPYC).", "r²SCAN single point, 2 runs (18 atoms, spin-polarised): 25 s (36 k-points) and 2.7 min (280 k-points) on 4 vCPUs (Intel Xeon 6975P-C).", "r²SCAN single point, 24 runs: from 11 s (18 atoms, 150 k-points, light settings) to 2.7 min (18 atoms, 150 k-points, spin-polarised, light settings) on 16 vCPUs, summing to 24 min.", "r²SCAN single point (18 atoms, 320 k-points, spin-polarised): 5 s on one H100 GPU.", "r²SCAN relaxation (18 atoms, 150 k-points, spin-polarised, 6 steps): 6 s on one H100 GPU.", "r²SCAN single point (18 atoms, 150 k-points, spin-polarised, light settings): 3.6 min on 16 vCPUs (Intel Xeon).", "r²SCAN single point with band energies (36 atoms, 160 k-points, bands at 144 k-points, spin-polarised): 4.0 min on 16 vCPUs (AMD EPYC).", "r²SCAN single point with density of states (36 atoms, 36 k-points, 288-point k-mesh for the density of states, spin-polarised): 6 s on one H100 GPU.", "r²SCAN+SOC single point with density of states (36 atoms, 36 k-points, 288-point k-mesh for the density of states): 8.0 min on 16 vCPUs (AMD EPYC).", "Together these used 11 vCPU-hours and 17 s of an H100."]}}